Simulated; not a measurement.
{"formula": "TiO2", "space_group": "Pnma", "property": "refractive index and optical absorption", "method": {"name": "r²SCAN by independent particles, moved to HSE06's gap, without excitons, local fields, phonons or spin–orbit coupling", "program": "dft", "known_error": "In our tests on 54 crystals with direct gaps over 1.2 eV, it missed the refractive index measured below the gap by 3% on average, while Abbe numbers were about a quarter too high, and absorption near the edge was often only half the measured."}, "notes": ["The onsets share the error of HSE06's gap. In our tests on 35 oxides of early transition metals to which it gave over 4 eV, HSE06's gap was always wider than the measured one, mostly an edge of absorption, by 1.0 eV on average.", "The remaining notes are on the crystal's structure and ground state.", "A crystal with this formula and space group has been made, but this one began from another, predicted structure, and needn't have the same arrangement of atoms.", "In a wide-gap oxide of Ti, V, Nb, Ta, Mo or W, the gap in r²SCAN is typically 0 to 15% below the measured edge of absorption, by our tests."], "caution": "The crystal's structure or ground state is in some doubt; see the notes after the results.", "values": {"refractive_index_at_long_wavelengths": 1.92, "electronic_permittivity": 3.68, "refractive_index_at_589_nm": 1.97, "refractive_index_at_589_nm_by_polarisation": {"along a": 2.0, "along b": 1.95, "along c": 1.97}, "birefringence_at_long_wavelengths": 0.043, "birefringence_at_589_nm": 0.047, "abbe_number": 23, "onset_of_direct_absorption_at_1_per_μm_eV": 4.96, "onset_above_band_gap_eV": 0.19, "onset_of_direct_absorption_at_10_per_μm_eV": 5.07, "direct_absorption_at_589_nm_per_μm": 0, "efficiency_of_an_ideal_solar_cell_0.5_μm_thick_by_direct_absorption_percent": 0.0}, "measured": ["Measured on TiO2 (rutile, P42/mnm): electronic permittivity 7.37 (weighted mean over directions).", "Measured on TiO2 (P42/mnm): electronic permittivity 6.34 (average over crystal directions).", "Measured on TiO2 (anatase, I41/amd): refractive index 2.52 (powder, pigment).", "Measured on TiO2 (rutile, P42/mnm): refractive index 2.6158 (single crystal, in the basal plane, visible).", "Measured on TiO2 (rutile, P42/mnm): refractive index 2.5 (at 266 nm, along c, 298 K, bulk).", "Measured on TiO2 (anatase, I41/amd): refractive index 2.554 (at 589 nm).", "Measured on TiO2 (P42/mnm): refractive index 2.484 (at 1014 nm, in the basal plane, 293 K).", "Measured on TiO2 (phase not stated): refractive index 2.7 (at 632 nm, 298 K).", "Measured on TiO2 (phase not stated): refractive index 2.55 (single crystal, at 633 nm, in the basal plane).", "Measured on TiO2 (rutile, P42/mnm): refractive index 2.903 (single crystal, at 589 nm, along c).", "Measured on TiO2 (rutile, P42/mnm): size of the birefringence 0.287 (visible).", "Measured on TiO2 (rutile, P42/mnm): size of the birefringence 0.287 (at 589 nm)."], "structure": {"cell": {"a": 5.857, "b": 3.723, "c": 9.036}, "sites": [["Ti", "4c", 0.0061, 0.25, 0.1356], ["O", "4c", 0.5359, 0.25, 0.5829], ["O", "4c", 0.2736, 0.25, 0.2265]], "relaxed_in": "r²SCAN", "starting_structure": "a calculated one from the Open Quantum Materials Database"}, "ground_state": {"method": "r²SCAN", "program": "dft", "energy_above_hull_meV_per_atom": 67, "magnetic_order": "none"}, "notes_on_the_results": {"notes": ["Every transition is moved up by 1.20 eV, which makes the least direct gap 4.96 eV, as in HSE06. The band gap in HSE06 is 4.77 eV, and without phonons nothing is absorbed between the two.", "The transition across r²SCAN's least direct gap, at Γ, is weak: its Kane energy 2|p|²/m is 0.44 eV, as a mean over polarisations (0.00 along a, 1.3 along b and 0.00 along c). The first transition at that point whose mean Kane energy is 1 eV or more lies 0.19 eV higher.", "The polarisations' onsets lie close together: their spread, from where one reaches 1 per μm to where all do, is 0.07 eV.", "Up to 12 eV, the mean ε₂, smoothed by 0.1 eV, has 5 peaks, of which the lowest in energy and the most prominent are 7.6 at 5.7 eV, 5.6 at 6.5 eV, 5.1 at 9.5 eV and 3.7 at 10.4 eV.", "The remaining notes are on the crystal's structure and ground state.", "The crystal's relaxation moved far from the starting structure.", "The crystal lies 67 meV per atom above another structure of this formula, a measured one (COD 7206075) in space group I4_1/amd."]}, "run_times": {"this_property": ["HSE06 single point with band energies (12 atoms, 30 k-points, bands at 10 k-points): 12 s on 16 vCPUs (AMD EPYC).", "r²SCAN single point with independent-particle optics (12 atoms, 96 k-points, 109 bands, k·p interpolation between the k-points): 53 s on 4 vCPUs (AMD EPYC).", "r²SCAN single point with independent-particle optics (12 atoms, 96 k-points, 1 k-point for the optics, 43 empty bands): 15 s on 4 vCPUs (AMD EPYC).", "Together these used 7.7 vCPU-minutes."]}}